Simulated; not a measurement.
{"formula": "CuSnF6", "space_group": "P-1", "property": "Raman spectrum", "method": {"name": "harmonic modes at Γ, from force constants by displacements in r²SCAN", "program": "The DFT code, with our own scripts for the modes and their symmetries", "known_error": "In our tests on 11 magnets with a gap, ten of them with a U, half of 62 measured Raman lines were met within 1.2%, and nine in ten within 3.8%."}, "notes": ["Only a few kinds of bond are examined in naming a mode's motion, so it may also stretch others.", "Scattering by magnons is left out.", "The values leave out spin–orbit coupling.", "The remaining notes are on the crystal's structure and ground state.", "r²SCAN can choose the wrong magnetic order, or give one to a crystal that really has none."], "caution": "The crystal's structure or ground state is in some doubt; see the notes after the results.", "values": {"lines_allowed_by_symmetry": 9, "strongest_line_cm-1": null, "strongest_line_percent_of_area": null, "strongest_line_efficiency_1e-9_per_cm_per_sr": null, "total_efficiency_1e-9_per_cm_per_sr": null, "lines": [{"frequency_cm-1": 110, "symmetry": "Ag", "kinetic_energy_and_motion": "F 100%"}, {"frequency_cm-1": 129, "symmetry": "Ag", "kinetic_energy_and_motion": "F 100%"}, {"frequency_cm-1": 205, "symmetry": "Ag", "kinetic_energy_and_motion": "F 100%"}, {"frequency_cm-1": 258, "symmetry": "Ag", "kinetic_energy_and_motion": "F 100%"}, {"frequency_cm-1": 266, "symmetry": "Ag", "kinetic_energy_and_motion": "F 100%"}, {"frequency_cm-1": 273, "symmetry": "Ag", "kinetic_energy_and_motion": "F 100%"}, {"frequency_cm-1": 378, "symmetry": "Ag", "kinetic_energy_and_motion": "F 100%; stretches Sn–F"}, {"frequency_cm-1": 480, "symmetry": "Ag", "kinetic_energy_and_motion": "F 100%; stretches Sn–F"}, {"frequency_cm-1": 612, "symmetry": "Ag", "kinetic_energy_and_motion": "F 100%; stretches Sn–F and Cu–F"}], "optical_modes_by_where_symmetry_allows_them": {"Raman": "9Ag", "infrared": "12Au"}}, "structure": {"cell": {"a": 5.023, "b": 5.081, "c": 5.404, "alpha": 63.18, "beta": 89.68, "gamma": 62.08}, "sites": [["Cu", "1a", 0, 0, 0], ["Sn", "1f", 0.5, 0, 0.5], ["F", "2i", 0.1212, 0.1247, 0.2484], ["F", "2i", 0.2435, 0.1371, 0.7519], ["F", "2i", 0.4056, 0.4703, 0.2645]], "relaxed_in": "r²SCAN", "starting_structure": "a measured one from the Crystallography Open Database"}, "ground_state": {"method": "r²SCAN", "program": "dft", "energy_above_hull_meV_per_atom": 0, "magnetic_order": "antiferromagnetic", "kind_of_order_is_decided_in_this_method": false}, "notes_on_the_results": {"notes": ["The lines' areas aren't calculated. The DFT code gives a magnet's only in a GGA, and in PBEsol without a U this one has no gap, or almost none.", "A separate calculation of its harmonic spectrum, by frozen waves, found no imaginary mode at its own wavevectors.", "The remaining notes are on the crystal's structure and ground state.", "The magnetic order is undecided, since the lowest states are too close to rank with confidence.", "The gap depends on the order: in r²SCAN and on the same k-points, another state, with a net moment of 1.0 μB per formula unit, has a gap that is 0.14 eV narrower.", "Without a U, the gap in r²SCAN of a compound with moments on an open d shell can be several times too narrow."]}, "run_times": {"this_property": ["r²SCAN finite-difference Γ-point phonons with their ground state (16 atoms, 108 k-points, spin-polarised): 38 min on 16 vCPUs (AMD EPYC).", "PBEsol single point (16 atoms, 48 k-points, spin-polarised): 15 s on 4 vCPUs (AMD EPYC).", "Together these used 10 vCPU-hours."]}}